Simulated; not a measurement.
{"formula": "Lu3Ga5O12", "space_group": "Ia-3d", "property": "point defect", "of": {"defect": "N on O's site"}, "method": {"name": "HSE06 supercell at one k-point, with the atoms held where r²SCAN left them after a search in PBEsol, and corrected for its size", "program": "VASP 6.6.1, with our DFT code for the band gap and the permittivities, and pydefect 0.10.1 for the correction"}, "notes": ["Each charge's spin was chosen at a k-point that splits degenerate levels, and in PBEsol unless another came close there, so a higher one may be the true one. Only the nearest neighbours are listed, so longer bonds may be left out.", "The remaining notes are on the crystal's structure and ground state.", "The gap in r²SCAN is typically 20 to 30% too narrow, by our tests."], "caution": "Some of these results are doubtful; see the notes after them.", "structure": {"cell": {"a": 12.172}, "sites": [["Lu", "24c", 0.125, 0, 0.25], ["Ga", "16a", 0, 0, 0], ["Ga", "24d", 0.375, 0, 0.25], ["O", "96h", 0.0266, 0.0569, 0.6505]], "relaxed_in": "r²SCAN", "starting_structure": "a calculated one from the Materials Project"}, "values": {"host_band_gap_eV": 5.2, "stable_charges": [3, 2, 1, 0, -1], "transition_levels": [{"charges": "+3/+2", "above_valence_band_eV": 0.93, "below_conduction_band_eV": 4.28}, {"charges": "+2/+1", "above_valence_band_eV": 1.66, "below_conduction_band_eV": 3.55}, {"charges": "+1/0", "above_valence_band_eV": 1.9, "below_conduction_band_eV": 3.31}, {"charges": "0/-1", "above_valence_band_eV": 2.36, "below_conduction_band_eV": 2.84}]}, "ground_state": {"method": "r²SCAN", "program": "our DFT code", "energy_above_hull_meV_per_atom": 0, "magnetic_order": "none"}, "notes_on_the_results": {"notes": ["Charges from +3 to −1 were calculated, in a supercell of 80 atoms whose images lie 10.5 Å apart. There, at one mean-value k-point, away from Γ, VASP relaxed 17 defect structures with PBEsol, and then, with r²SCAN, the best at each charge that the defect held. A relaxation stops, often at its first step in the second functional, once it is predicted to gain under 4 meV more in the first or 8 meV in the second, and that gain is counted. One that runs out of steps may have up to 50 meV left. The size correction (after Kumagai and Oba) uses a static permittivity of 13.2.", "VASP then ran HSE06 on five of the defect's structures and on the perfect cell, with the atoms held. Those are the states that were stable in r²SCAN or might become so, and the hybrid hasn't tested any other charge. The valence-band top is the perfect cell's highest level, moved by r²SCAN's step from its k-point to the true top, and the gap of 5.2 eV is HSE06's by our DFT code.", "As the Fermi level rises through the gap, the defect's charge goes from +3 to +2, then +1, then 0, then −1. (+3/+2) lies 0.93 eV above the valence-band top and 4.28 eV below the conduction-band bottom. (+2/+1) lies 1.66 eV above the valence-band top and 3.55 eV below the conduction-band bottom. (+1/0) lies 1.90 eV above the valence-band top and 3.31 eV below the conduction-band bottom. (0/−1) lies 2.36 eV above the valence-band top and 2.84 eV below the conduction-band bottom.", "Counting from the valence-band top, the study from r²SCAN's energies, in the same gap, has (+3/+2) at 0.96 eV; (+2/+1) at 1.64 eV; (+1/0) at 1.68 eV; (0/−1) at 2.42 eV.", "At a charge of −1, it has 2 Ga at 1.82 to 1.92 Å and 2 Lu at 2.26 Å, where O had 2 Ga at 1.84 to 1.99 Å and 2 Lu at 2.31 to 2.39 Å. At a charge of 0, with one unpaired electron and 75% of the atoms' spin on one N, it has 2 Ga at 1.87 to 1.98 Å and 2 Lu at 2.36 to 2.52 Å, where O had 2 Ga at 1.84 to 1.99 Å and 2 Lu at 2.31 to 2.39 Å. At a charge of +1, it has 1 O at 1.55 Å, 2 Ga at 1.89 to 2.07 Å and 1 Lu at 2.33 Å, where O had 2 Ga at 1.84 to 1.99 Å and 2 Lu at 2.31 to 2.39 Å (of which 1 Lu is now 2.98 Å away), and lies 0.6 Å off the site, and one O atom has moved 0.8 Å towards the defect's site. At a charge of +2, with one unpaired electron and 66% of the atoms' spin on one N, it has 1 O at 1.40 Å and 2 Ga at 1.94 to 2.13 Å, where O had 2 Ga at 1.84 to 1.99 Å and 2 Lu at 2.31 to 2.39 Å (of which 2 Lu are now 2.63 to 3.12 Å away), and lies 0.7 Å off the site, and one O atom has moved 0.9 Å towards the defect's site. At a charge of +3, with two unpaired electrons and 82% of the atoms' spin on one N and one O, it has 1 O at 1.29 Å, where O had 2 Ga at 1.84 to 1.99 Å and 2 Lu at 2.31 to 2.39 Å (of which 2 Lu are now 2.59 to 3.24 Å away and 2 Ga are now 2.06 to 2.43 Å away), and lies 0.8 Å off the site, and one O atom has moved 0.9 Å towards the defect's site.", "At a charge of +3, HSE06 leaves a force of 2.0 eV/Å, net of any in the perfect cell, on an atom, so that state might gain up to some tenths of an eV by relaxing.", "HSE06 often makes so wide a gap too narrow, by a few tenths of an eV or, in the widest, by over 2 eV, so levels may lie further from one edge or both than is given, and one just inside the true gap may be missed."], "on_the_method": {"known_error": "Only two deep acceptors' levels were checked, which were 0.06 and 0.13 eV deeper than measured."}}, "run_times": {"this_property": ["Our DFT code, r²SCAN single point (80 atoms, 3×3×3 k-mesh): 17 s on 16 vCPUs (AMD EPYC).", "Our DFT code, HSE06 single point (80 atoms, 2×2×2 k-mesh): 3.9 min on 32 vCPUs (AMD EPYC).", "Our DFT code, r²SCAN single point with band energies (80 atoms, 3×3×3 k-mesh, bands at 4 k-points): 20 s on 16 vCPUs (AMD EPYC).", "Our DFT code, r²SCAN DFPT Γ-point phonons, permittivity and Born charges with their ground state (80 atoms, 3×3×3 k-mesh, further k-points of its own for the field's response): 8.7 min on 16 vCPUs (AMD EPYC).", "pydefect, finite-size charge corrections, 22 runs: 2 to 4 s each on 4 vCPUs (AMD EPYC), summing to 51 s.", "Its runs, timed or not, include those on the perfect crystal, and the semilocal search for the defect's structures."]}}